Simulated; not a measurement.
{"formula": "Cd4TeS3", "space_group": "R3m", "property": "a calculation that gave no result", "of": {"calculation": "the electrons' response", "settings": {"functional": "hse06"}}, "method": {"name": "the electrons' response in HSE06, for the crystal as relaxed in r²SCAN+rVV10", "program": "dft"}, "notes": ["The remaining notes are on the crystal's structure and ground state.", "With spin–orbit coupling a gap in r²SCAN+rVV10 is usually too narrow, so it needn't be nearer the real one than the gap without."], "caution": "The crystal's structure or ground state is in some doubt; see the notes after the results.", "structure": {"cell": {"a": 4.249, "c": 41.767}, "sites": [["Cd", "3a", 0, 0, 0], ["Cd", "3a", 0, 0, 0.2364], ["Cd", "3a", 0, 0, 0.4906], ["Cd", "3a", 0, 0, 0.745], ["Te", "3a", 0, 0, 0.3038], ["S", "3a", 0, 0, 0.0603], ["S", "3a", 0, 0, 0.5514], ["S", "3a", 0, 0, 0.8058]], "relaxed_in": "r²SCAN+rVV10", "starting_structure": "a calculated one from the Alexandria database"}, "ground_state": {"method": "r²SCAN+rVV10", "program": "dft", "energy_above_hull_meV_per_atom": 39, "magnetic_order": "none"}, "notes_on_the_results": {"notes": ["The hybrid's run starts from a semilocal one with whole bands filled, and that did not reach self-consistency, as can happen where it has no gap.", "The remaining notes are on the crystal's structure and ground state.", "In r²SCAN+rVV10, a gap as narrow as this crystal's is often half the real one, or less."]}, "run_times": {"this_calculation": ["HSE06 single point (8 atoms, 49 k-points): 19 s on 16 vCPUs (AMD EPYC).", "HSE06 DFPT permittivity and Born charges with their ground state, with its SCF unconverged, 2 runs (8 atoms, 49 k-points): 15 to 25 s each on 32 vCPUs (AMD EPYC).", "Together these used 26 vCPU-minutes."]}}